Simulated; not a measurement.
{"formula": "ScNbCr4", "space_group": "F-43m", "property": "plasma frequency and Fermi velocity", "method": {"name": "r²SCAN", "program": "The DFT code and BoltzTraP2 26.3.1", "known_error": "In our tests on 28 metals, its plasma frequencies missed the measured ones by 13% in the median and were mostly too high, most of all in the magnets Fe and FeSn, at 1.7 and 2.6 times the measured."}, "notes": ["BoltzTraP2 interpolated the bands from 490 irreducible k-points. The sums over the Fermi surface are at 300 K, without spin–orbit coupling, averaged over magnetic domains. The plasma frequency is Drude's, unscreened. All electrons are taken to have one mean free path λ, which isn't calculated. Correlations that make electrons heavier are left out.", "These are the figures of the magnetic order that is given, and can change much with that order.", "The remaining notes are on the crystal's structure and ground state.", "r²SCAN puts the magnetic metals Cr, Fe and Co too low in energy beside many of their compounds, so one that has been made can seem unstable, most of all where that element is among its competing phases.", "r²SCAN can give a metal moments that are too large, or that the real one lacks, and can choose the wrong order."], "caution": "The crystal's structure or ground state is in some doubt; see the notes after the results.", "values": {"plasma_frequency_eV": 2.0, "rms_fermi_velocity_1e5_m_per_s": 2.47, "resistivity_times_mean_free_path_1e-16_ohm_m2": 32.1}, "structure": {"cell": {"a": 7.103}, "sites": [["Sc", "4a", 0, 0, 0], ["Nb", "4c", 0.25, 0.25, 0.25], ["Cr", "16e", 0.625, 0.625, 0.625]], "relaxed_in": "r²SCAN", "starting_structure": "a calculated one from the Alexandria database"}, "ground_state": {"method": "r²SCAN", "program": "dft", "energy_above_hull_meV_per_atom": 205, "magnetic_order": "antiferromagnetic", "kind_of_order_is_decided_in_this_method": false}, "notes_on_the_results": {"notes": ["On their own k-mesh, these sums have 0.37 states per eV and atom at the Fermi level.", "The remaining notes are on the crystal's structure and ground state.", "The magnetic order is undecided, since the lowest states are too close to rank with confidence.", "In its magnetic order, a distortion strains the crystal by up to 2.4% and shifts atoms by up to 0.02 Å, which is averaged out in the structure that is given."]}, "run_times": {"this_property": ["r²SCAN single point with band energies, 5 runs (12 atoms, 500 k-points, spin-polarised): from 35 s (bands at 80 k-points) to 78 s (bands at 320 k-points) on 16 vCPUs (AMD EPYC), summing to 5.1 min.", "BoltzTraP2, band interpolation and Boltzmann transport, 3 runs (12 atoms, 18 bands): from 5 s (80 irreducible k-points) to 7 s (490 irreducible k-points) on 4 vCPUs (AMD EPYC), summing to 17 s.", "Together these used 83 vCPU-minutes."]}}